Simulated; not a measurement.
{"formula": "Ti4Pd2In5", "space_group": "P2/m", "property": "a calculation that gave no result", "of": {"calculation": "magnetocrystalline anisotropy", "settings": {"functional": "r2SCAN", "self-consistent": false}}, "method": {"name": "magnetocrystalline anisotropy, for the crystal as relaxed in r²SCAN", "program": "dft"}, "notes": ["The remaining notes are on the crystal's structure and ground state.", "r²SCAN can give a metal moments that are too large, or that the real one lacks, and can choose the wrong order."], "structure": {"cell": {"a": 7.429, "b": 3.054, "c": 9.258, "beta": 94.67}, "sites": [["Ti", "2m", 0.2781, 0, 0.5675], ["Ti", "2m", 0.3055, 0, 0.1383], ["Pd", "2n", 0.4218, 0.5, 0.3631], ["In", "1b", 0, 0.5, 0], ["In", "2n", 0.0388, 0.5, 0.3305], ["In", "2n", 0.3459, 0.5, 0.8594]], "relaxed_in": "r²SCAN", "starting_structure": "a calculated one from the Alexandria database"}, "ground_state": {"method": "r²SCAN", "program": "dft", "energy_above_hull_meV_per_atom": 29, "magnetic_order": "antiferromagnetic"}, "notes_on_the_results": {"notes": ["The anisotropy is not settled, since the spins' response to spin–orbit coupling could not be solved."]}, "run_times": {"this_calculation": ["r²SCAN single point with force-theorem magnetic anisotropy, stopped by an error (11 atoms, 180 k-points, spin-polarised): 1.9 min on 16 vCPUs (AMD EPYC)."]}}